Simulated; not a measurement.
{"step": "CH2NC* → CH2* + CN*", "face": "Cu(111)", "about": "Part of a network of reactions for the thermal atomic layer deposition of Cu on itself. The slab was cut from the crystal at rev-vdW-DF2's lattice (a = 3.608 Å), and is 6.2 Å thick, with its lowest 50% of atoms held. In rev-vdW-DF2's tests of this slab with Cl, CO and an adatom, a finer k-mesh than the energies' moved an energy of adsorption by up to 0.02 eV (1.4%), a wider cell (where the site was the same) by 0.03 eV (2.2%), and more held layers by 0.04 eV (3.0%), where the percentages are of those energies' mean size.", "method": "Plane-wave PAW DFT in our DFT code. rev-vdW-DF2 made the structures and vibrations, from starts that learned potentials proposed, and r²SCAN+rVV10, optB88-vdW and RPBE are single points on those structures. optB88-vdW is close kin to rev-vdW-DF2, so their agreement shows little, and RPBE has no dispersion, so it binds large fragments too weakly. A star marks what is adsorbed. Each fragment is alone in its cell on a clean face, where a film that grows is crowded and rough. Energies are electronic, with no zero-point energy unless they say so. The slab is Cu64, with its lowest 32 atoms held, in a cell of 0.90 nm² by 22.5 Å, with a dipole correction. Its k-mesh is 2×2 shifted for structures and 4×4 shifted for energies, which are extrapolated from a Gaussian smearing of 0.2 eV. Each energy had a search for lower electronic states. rev-vdW-DF2's also tested for a magnet, and the other methods have spin only where it found one. Wavenumbers are with the slab held still, so by the reduced mass the stretch of a bond to one of its atoms is too low, by up to about half where that atom is much the lighter. Reactants and products are each at their lowest found, and apart, from runs that aren't among those timed here. Atoms count as bonded within 1.22 times the sum of their covalent radii plus 0.1 Å, and hollows of different stacking aren't told apart.", "search": "The learned potential PET-MAD began 18 scans and 40 guesses with the bonds half made, and refined the lowest, which it also tried at 24 other places. Another learned potential climbed from 32 copies of the lowest tops. DFT tried 4 of the lowest paths, and a lower one may exist. Moves between sites and conformers are taken to be faster than the step. One calculator jumped between all these structures, which is the likely cause of any warning on its trajectory's energy.", "known_errors": ["Against 15 barriers of small molecules on Ru, Rh, Ir and NiAl, derived from measurements (three are those of functionals that match molecular beams, one of them RPBE), the mean absolute error was 0.41 eV (46% of the mean size) in rev-vdW-DF2, 0.50 (55%) in r²SCAN+rVV10, 0.35 (39%) in optB88-vdW and 0.16 (18%) in RPBE. On average rev-vdW-DF2 put the 7 from the gas 0.56 eV (77%) too low, the 5 splittings on the surface 0.29 eV (31%) too low and the 3 recombinations 0.28 eV (22%) too high. In rev-vdW-DF2, 29 differences between them of over 0.2 eV (0.87 on average) were 58% off, and 86% had the right sign. So rev-vdW-DF2 missed our pass mark (0.2 eV and 25%, with differences under 50% off and 85% right in sign). RPBE met it. Trends between faces are barely tested. No measured case had a halogen, a precursor or a large ligand, or was on Mo or a silicide.", "A random 162 steps were searched again on PET-MAD alone, about three times as hard and from another seed. In rev-vdW-DF2 its top was over 0.1 eV lower (about 14% of a typical barrier) in 24, and that much higher in 11. Only 10 of the lower ones were converged saddles that lead to the products, and those were at most 0.5 eV lower.", "As a test of the program alone, VASP made r²SCAN+rVV10 single points on the same structures for 1099 steps of smaller fragments without spin. Its barriers differed from our DFT code's by a mean 0.004 eV (0.6% of their mean size), and by at most 0.03."], "outcome": "The top is a saddle that was converged on DFT's forces, with a negative curvature along its mode. DFT relaxations from its two sides gave the structures before and after it. Those could stop at 0.05 eV/Å, so either may be a shelf and no true minimum.", "top_above_the_reactants_eV": {"rev-vdW-DF2": 1.19, "r²SCAN+rVV10": 0.95, "optB88-vdW": 1.18, "RPBE": 1.47, "range": "0.52 eV, 43% of their mean size (0.24 eV without RPBE)"}, "reaction_energy_eV": {"rev-vdW-DF2": 0.34, "r²SCAN+rVV10": 0.04, "optB88-vdW": 0.32, "RPBE": 0.5, "range": "0.46 eV, 153% of their mean size (0.30 eV without RPBE)", "signs": "agree"}, "rates": {"about": "By transition-state theory, at kT/h over the highest in free energy of the top and the two sides, with no tunnelling, diffusion or count of equivalent paths. Where two fragments meet, a constant is per site, and is to be multiplied by both coverages. The adsorbate's atoms vibrate harmonically on a rigid slab, with imaginary modes and those under 50 cm⁻¹ raised to that, which understates the entropy of what is loosely bound.", "°C": [200, 300, 400], "forward": {"rev-vdW-DF2_zero_point_change_to_the_top_eV": -0.09, "rev-vdW-DF2_prefactor_over_the_top_at_300_°C_per_s": "3.7e+12", "log10_rate_constant_per_s": {"rev-vdW-DF2": [0.8, 2.9, 4.4], "r²SCAN+rVV10": [3.4, 5.0, 6.2], "optB88-vdW": [0.8, 2.9, 4.4], "RPBE": [-2.2, 0.4, 2.3], "range": [5.6, 4.6, 3.9], "range_without_RPBE": [2.6, 2.1, 1.8]}}, "backward": {"rev-vdW-DF2_zero_point_change_to_the_top_eV": 0.04, "rev-vdW-DF2_prefactor_over_the_top_at_300_°C_per_s": "1.2e+12", "log10_rate_constant_per_s": {"rev-vdW-DF2": [2.6, 4.2, 5.4], "r²SCAN+rVV10": [2.0, 3.7, 5.0], "optB88-vdW": [2.4, 4.1, 5.3], "RPBE": [1.4, 3.2, 4.5], "range": [1.2, 1.0, 0.9], "range_without_RPBE": [0.6, 0.5, 0.4]}}}, "in_rev-vdW-DF2": {"apart": {"CH2NC*": "C to 3 Cu", "CH2*": "C to 3 Cu", "CN*": "C to 3 Cu"}, "along_the_path": {"before": {"eV_against_the_top_on_the_structures_mesh": -0.98, "parting_N2–C3_Å": 1.4, "bonded": "C to 3 Cu; C to 1 Cu"}, "top": {"eV_against_the_top_on_the_structures_mesh": 0.0, "parting_N2–C3_Å": 1.98, "bonded": "C to 2 Cu; C to 3 Cu"}, "after": {"eV_against_the_top_on_the_structures_mesh": -0.72, "parting_N2–C3_Å": 3.63, "bonded": "C to 3 Cu (×2)"}}, "at_the_top": {"bonds_to_the_slab_Å": {"C1–Cu(s)": [1.9, 2.18], "C3–Cu(s)": [2.13, 2.14, 2.15]}, "own_bonds_Å": {"C1–N2": 1.2, "C3–H4": 1.11, "C3–H5": 1.1}, "bader_charge_e": -0.74, "bader_charges_e": {"C1": 0.55, "N2": -1.13, "C3": -0.32, "H4": 0.07, "H5": 0.09}, "work_function_eV": {"clean": 5.02, "with_it": 4.97}, "d_band_centre_of_the_bonded_atoms_when_clean_eV": -2.44, "largest_move_of_a_slab_atom_Å": 0.13, "wavenumbers_cm-1": "405i 61 165 177 216 290 335 373 446 805 920 1310 1852 2915 2993", "structure_Å": "C1 0.00 0.00 1.61; N2 0.42 -0.87 2.32; C3 0.87 -2.66 1.61; H4 -0.03 -3.06 2.12; H5 1.70 -2.84 2.31; Cu(s) 0.95 -1.21 0.06; Cu(s) -0.39 1.11 0.11; Cu(s) -0.37 -3.40 0.02; Cu(s) 2.16 -3.37 0.06"}}, "run_times": ["a search for a fragment's poses with the learned potential PET-MAD (69 atoms): 307 s on 16 vCPUs (AMD EPYC).", "a search for a step's saddles with the learned potential PET-MAD (69 atoms): 969 s on 16 vCPUs (AMD EPYC).", "rev-vdW-DF2 search for a saddle and its ends in our DFT code, with the learned potential PET-MAD choosing the steps, 2 runs (69 atoms): 1,905 to 2,125 s each on 16 vCPUs (Intel Xeon).", "rev-vdW-DF2 relaxation of a slab in our DFT code (64 atoms): 33 s on 16 vCPUs (AMD EPYC).", "rev-vdW-DF2 single point on a slab in our DFT code, with a search for lower electronic states, 3 runs (64 to 69 atoms): 61 to 688 s each on 16 vCPUs (AMD EPYC, Intel Xeon).", "r²SCAN+rVV10 single point on a slab in our DFT code, with a search for lower electronic states, 2 runs (64 to 69 atoms): 156 to 235 s each on 16 vCPUs (AMD EPYC).", "optB88-vdW single point on a slab in our DFT code, with a search for lower electronic states, 2 runs (64 to 69 atoms): 51 to 136 s each on 16 vCPUs (AMD EPYC, Intel Xeon).", "RPBE single point on a slab in our DFT code, with a search for lower electronic states, 2 runs (64 to 69 atoms): 42 to 52 s each on 16 vCPUs (AMD EPYC).", "searches for saddles and their ends with a learned potential, and not DFT (69 atoms): 18 s on one shared H100.", "rev-vdW-DF2 force constants of an adsorbate by finite differences in our DFT code (69 atoms): 560 s on 16 vCPUs (Intel Xeon)."]}